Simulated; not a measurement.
{"formula": "InGa7O12", "space_group": "P-1", "property": "point defect", "of": {"defect": "Pr on In's site"}, "method": {"name": "r²SCAN supercell at one k-point, searched from several starting structures in PBEsol, relaxed in VASP, given its energies by single points in our DFT code, corrected for its size, and set against HSE06's band edges, with the 4f electrons of Pr held in the core, as many as Pr³⁺ has", "program": "VASP 6.6.1 for the supercells' structures, with our DFT code for their energies, our DFT code for the band edges and the permittivity, and pydefect 0.10.1 for the correction", "known_error": "This sort of defect wasn't checked systematically, but donors' levels deeper than 0.1 eV were 0.4 eV from measured ones on average, and anion vacancies' 0.6 eV; any level at which the 4f shell of Pr gains or loses an electron is missing, and so is any charge that needs one; formation energies were 0.5 eV off for Schottky and Frenkel pairs, nearly all in halides, and a like calculation of neutral oxygen vacancies was 0.8 eV off. All those tests but the oxygen vacancies' had VASP's energies for the supercells, and not our DFT code's. The cells weren't relaxed again in our DFT code, which would usually change the energies only slightly."}, "notes": ["Charges from +2 to −2 were calculated, in a supercell of 120 atoms whose images lie 9.9 Å apart. There, at one mean-value k-point, away from Γ, VASP relaxed 15 defect structures with PBEsol, and then, with r²SCAN, the best at each charge that the defect held. A relaxation stops, often at its first step in the second functional, once it is predicted to gain under 4 meV more in the first or 8 meV in the second, and that gain is counted. One that runs out of steps may have up to 50 meV left. The size correction (after Kumagai and Oba) uses a static permittivity of 9.9 to 12.3 by axis.", "The 4f electrons of Pr are held in the core, so any band edge, level or trapping that they would bring is left out.", "O₂ is taken as no richer than at 1000 K and 1 bar, and all else is at 0 K.", "An electron that might trap itself beside it wasn't sought. Only the nearest neighbours are listed, so longer bonds may be left out. HSE06 often makes so wide a gap too narrow, by a few tenths of an eV or, in the widest, by over 2 eV, so levels may lie further from one edge or both than is given, and one just inside the true gap may be missed. The edges' error also passes into the formation energies of charged states, and of those with a shallow or localised carrier.", "The remaining notes are on the crystal's structure and ground state.", "The gap in r²SCAN is typically 20 to 30% too narrow, by our tests."], "caution": "Some of these results are doubtful; see the notes after them.", "values": {"host_band_gap_eV": 3.94, "stable_charges": [0], "transition_levels": [], "formation_energy_with_fermi_level_at_valence_band_top_eV": {"0": 1.63}, "formation_energy_with_fermi_level_in_mid_gap_eV": 1.63, "growth_for_these_energies": {"favours_the_defect": "most", "chemical_potentials_from_elements_at_0_K_eV": {"Pr": -4.78, "In": -0.01}, "in_equilibrium_with": ["the phases into which the crystal would decompose, in its place", "solid Ga₂O₃ from the Materials Project", "solid Pr₃Ga₅O₁₂ from the Materials Project"]}}, "structure": {"cell": {"a": 7.648, "b": 7.747, "c": 8.508, "alpha": 72.23, "beta": 75.52, "gamma": 67.08}, "sites": [["In", "2i", 0.0227, 0.2895, 0.2882], ["Ga", "2i", 0.0923, 0.0959, 0.7071], ["Ga", "2i", 0.1645, 0.6662, 0.0469], ["Ga", "2i", 0.2274, 0.4593, 0.4589], ["Ga", "2i", 0.2801, 0.0402, 0.0355], ["Ga", "2i", 0.3498, 0.8414, 0.4509], ["Ga", "2i", 0.4175, 0.4071, 0.7948], ["Ga", "2i", 0.4774, 0.2107, 0.2099], ["O", "2i", 0.0352, 0.3173, 0.536], ["O", "2i", 0.0561, 0.2724, 0.0384], ["O", "2i", 0.1259, 0.8711, 0.1334], ["O", "2i", 0.1369, 0.8988, 0.6093], ["O", "2i", 0.2163, 0.4606, 0.6877], ["O", "2i", 0.2259, 0.4456, 0.2201], ["O", "2i", 0.3023, 0.0197, 0.8104], ["O", "2i", 0.3021, 0.0537, 0.2687], ["O", "2i", 0.3708, 0.6182, 0.8786], ["O", "2i", 0.3724, 0.6361, 0.3702], ["O", "2i", 0.4452, 0.2248, 0.4411], ["O", "2i", 0.4649, 0.1912, 0.973]], "relaxed_in": "r²SCAN", "starting_structure": "an ordered model of a disordered alloy, made by putting other elements into a structure from the Materials Project or the Crystallography Open Database and relaxing it with the learned potential PET-OMat"}, "ground_state": {"method": "r²SCAN", "program": "our DFT code", "energy_above_hull_meV_per_atom": 7, "magnetic_order": "none"}, "notes_on_the_results": {"notes": ["Aligned by the mean electrostatic potential, HSE06's valence-band top lies 0.85 eV below r²SCAN's, and its conduction-band bottom 0.31 eV above r²SCAN's, whose gap is 2.78 eV with the supercell's settings. Unless it is said below, a deep level stays put while those edges move, so its depth changes by that edge's shift.", "The formation energies and levels are from single points in our DFT code with r²SCAN, at the same k-point, on the structures that VASP relaxed: the perfect cell's and the defect's at charges of +2 and 0, and also as the trapped hole distorts it. The elements' energies are our DFT code's too, as the chemical potentials are. The structures, the spins, the orbitals that decide which states count and the relaxation that follows a capture are VASP's. So are r²SCAN's own gap and band edges above, and the energy by which the perfect crystal traps a carrier, which therefore compares only roughly with the energies here. Our DFT code holds the 4f electrons of Pr in the core too, with an f projector that was set by agreement with VASP.", "At a charge of 0, it has 6 O at 2.26 to 2.45 Å, where In had 6 O at 2.10 to 2.21 Å, and lies 0.3 Å off the site. At a charge of +1 the defect has the localised hole. 60% of its orbital is on one O, with 22% on another O nearby. The first O's 2 bonds to Ga, of 1.83 to 1.92 Å, lengthen by between 0.06 and 0.17 Å, and its bond to In, of 2.09 Å, lengthens by 0.09 Å. Farther out, one O at 2.85 Å moves most, by 0.22 Å inwards.", "These energies put the crystal 7 meV per atom above its competing phases of other formulas, which is within the functional's error, so it is taken as level with them, which narrows the chemical potentials' range or fixes them.", "The following capture's numbers are only for information, and aren't settled, since the energy of one of its two charges isn't. At a charge of +1 the defect can capture an electron from the conduction-band bottom, which frees 3.20 eV. The atoms then move, by 2.8 amu^½ Å in mass-weighted distance, and give 1.07 eV to phonons, so the emission peaks at 2.12 eV. Of that relaxation, 0.30 eV is the correction for the cell's size, mostly for the ions' polarisation beyond it. The motion and its forces are only those within the cell. By the forces that set off that motion, the phonons' mean energy is 55 meV, and so the Huang–Rhys factor is 20. That makes the band 0.57 eV wide at half its height in the cold, and 0.64 eV at 300 K. The two states' parabolas cross 1.0 eV up, which is the classical barrier to capture without light. Any error in HSE06's gap passes into these energies.", "A hole traps itself beside it by 0.77 eV, and in the perfect crystal by 0.78 eV, both by VASP, so the defect hardly binds it, and the energy and levels at a charge of +1 aren't counted.", "These numbers aren't settled, and are only for information. With the Fermi level at the valence-band top, the formation energy came out at 2.01 eV at a charge of +2 and 0.89 eV at +1. A localised carrier's energy is from an orbital of the distorted cell without it, and moves with its band edge from r²SCAN to HSE06. Counted from the valence-band top, the runs put the level (+1/0) at 0.74 eV."]}, "run_times": {"this_property": ["Our DFT code, r²SCAN single point, 2 runs: 18 s (40 atoms, 3×3×3 k-mesh) and 63 s (120 atoms, 1 k-point) on 4 vCPUs (Intel Xeon).", "Our DFT code, r²SCAN single point, 3 runs (120 atoms, 1 k-point): from 25 s (charged cell) to 47 s on 16 vCPUs (Intel Xeon), summing to 99 s.", "Our DFT code, HSE06 single point (40 atoms, 3×3×3 k-mesh): 2.3 min on 32 vCPUs (AMD EPYC).", "Our DFT code, r²SCAN single point with band energies, 2 runs (40 atoms, 48 k-points): 41 s (bands at 4 k-points) and 84 s (bands at 13 k-points) on 4 vCPUs (Intel Xeon).", "Our DFT code, r²SCAN DFPT Γ-point phonons, permittivity and Born charges with their ground state (40 atoms, 48 k-points, further k-points of its own for the field's response): 7.9 min on 16 vCPUs (AMD EPYC).", "pydefect, finite-size charge corrections, 21 runs: 2 to 6 s each on 4 vCPUs, summing to 57 s.", "Its runs, timed or not, include those on the perfect crystal, and any on an element, but not those behind its hull of competing phases."]}}